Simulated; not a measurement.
{"formula": "Y2Ru2Ge", "space_group": "C2/c", "property": "plasma frequency and Fermi velocity", "method": {"name": "r²SCAN", "program": "The DFT code and BoltzTraP2 26.3.1", "known_error": "In our tests on 28 metals, its plasma frequencies missed the measured ones by 13% in the median and were mostly too high, most of all in the magnets Fe and FeSn, at 1.7 and 2.6 times the measured."}, "notes": ["BoltzTraP2 interpolated the bands from 774 irreducible k-points. The sums over the Fermi surface are at 300 K, without spin–orbit coupling. The plasma frequency is Drude's, unscreened. All electrons are taken to have one mean free path λ, which isn't calculated. Correlations that make electrons heavier are left out."], "structure": {"cell": {"a": 9.867, "b": 5.462, "c": 7.679, "beta": 103.94}, "sites": [["Y", "8f", 0.1428, 0.1528, 0.1437], ["Ru", "8f", 0.1388, 0.3464, 0.511], ["Ge", "4e", 0, 0.6147, 0.25]], "relaxed_in": "r²SCAN", "starting_structure": "a calculated one from the Alexandria database"}, "values": {"plasma_frequency_eV": 1.7, "rms_fermi_velocity_1e5_m_per_s": 3.46, "resistivity_times_mean_free_path_1e-16_ohm_m2": 63.1, "lowest_plasma_frequency_eV": 1.38, "highest_plasma_frequency_eV": 1.98, "resistivity_times_mean_free_path_along_best_axis_1e-16_ohm_m2": 49.3, "resistivity_times_mean_free_path_along_worst_axis_1e-16_ohm_m2": 93.0}, "ground_state": {"method": "r²SCAN", "program": "dft", "energy_above_hull_meV_per_atom": 60, "magnetic_order": "none"}, "notes_on_the_results": {"notes": ["The plasma frequency is 1.98 eV at 10° from c, 1.68 along b and 1.38 at 10° from the normal to the bc plane, with a root mean square of 1.70. On their own k-mesh, these sums have 0.18 states per eV and atom at the Fermi level.", "The resistivity times λ is 49.3 × 10⁻¹⁶ Ω m² at 11° from c, 60.7 along b and 93.0 at 11° from the normal to the bc plane, with a harmonic mean of 63.1."]}, "run_times": {"this_property": ["r²SCAN single point with band energies, 5 runs (10 atoms, 200 k-points): from 11 s (bands at 113 k-points) to 25 s (bands at 774 k-points) on 16 vCPUs (AMD EPYC), summing to 93 s.", "BoltzTraP2, band interpolation and Boltzmann transport, 3 runs (10 atoms, 7 bands): from 3 s (113 irreducible k-points) to 5 s (774 irreducible k-points) on 4 vCPUs (AMD EPYC), summing to 11 s.", "Together these used 26 vCPU-minutes."]}}